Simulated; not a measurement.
{"formula": "Ca2MnTiO6", "space_group": "I4/m", "property": "refractive index and optical absorption", "method": {"name": "r²SCAN+U by independent particles, moved to HSE06's gap, without excitons, local fields, phonons or spin–orbit coupling", "program": "dft", "known_error": "We have no test on magnets, and in our tests on 54 other crystals with direct gaps over 1.2 eV, it missed the refractive index measured below the gap by 3% on average."}, "notes": ["In a magnet one shift for all transitions is crude, and those within an ion's own shell, which colour many such crystals, are missing.", "The onsets share the error of HSE06's gap. In our tests on 44 magnetic insulators of 3d metals, HSE06 missed the measured gap, mostly an edge of absorption, by 0.7 eV on average, and was usually too wide.", "The remaining notes are on the crystal's structure and ground state.", "A real form can lie above another if it is made at high pressure or temperature. DFT can also misrank two forms, as r²SCAN puts rutile above anatase, and hcp Co above bcc.", "In our tests on oxides, the gap in r²SCAN with a U missed measured ones by 0.5 eV on average, and was about as often too wide as too narrow.", "r²SCAN+U can choose the wrong magnetic order, or give one to a crystal that really has none."], "caution": "The crystal's structure or ground state is in some doubt; see the notes after the results.", "values": {"refractive_index_at_long_wavelengths": 2.34, "electronic_permittivity": 5.47, "refractive_index_at_589_nm": 2.47, "refractive_index_at_589_nm_by_polarisation": {"across c": 2.48, "along c": 2.44}, "birefringence_at_long_wavelengths": 0.02, "birefringence_at_589_nm": 0.043, "abbe_number": 13, "onset_of_direct_absorption_at_1_per_μm_eV": 3.19, "onset_above_band_gap_eV": 0.26, "onset_of_direct_absorption_at_10_per_μm_eV": 3.47, "direct_absorption_at_589_nm_per_μm": 0, "efficiency_of_an_ideal_solar_cell_0.5_μm_thick_by_direct_absorption_percent": 2.8}, "structure": {"cell": {"a": 5.294, "c": 7.662}, "sites": [["Ca", "4d", 0, 0.5, 0.25], ["Mn", "2a", 0, 0, 0], ["Ti", "2b", 0, 0, 0.5], ["O", "4e", 0, 0, 0.2463], ["O", "8h", 0.1928, 0.2999, 0]], "relaxed_in": "r²SCAN+U (U = 1.7 eV on Mn and 1.4 eV on Ti)", "starting_structure": "a calculated one from the Open Quantum Materials Database"}, "ground_state": {"method": "r²SCAN+U", "program": "dft", "energy_above_hull_meV_per_atom": 13, "magnetic_order": "antiferromagnetic"}, "notes_on_the_results": {"notes": ["Every transition is moved up by 1.04 eV, which makes the least direct gap 2.94 eV, as in HSE06. That is also its band gap.", "The transition across r²SCAN+U's least direct gap is forbidden or nearly so: its Kane energy 2|p|²/m is under 0.01 eV. The first transition at that point whose mean Kane energy is 1 eV or more lies 0.26 eV higher.", "Some polarisation reaches 1 per μm at 3.19 eV, and at 3.64 eV all of them do, a spread of 0.46 eV. By axis, it is first reached at 3.19 eV across c and 3.64 eV along c.", "Up to 10 eV, the mean ε₂, smoothed by 0.1 eV, has peaks of 7.4 at 4.9 eV and 9.6 at 5.5 eV.", "Sunlight (AM1.5G) offers 2.2 mA/cm² above the band gap of 2.94 eV, of which a film 500 nm thick on a mirror, with no reflection at its front, absorbs 1.1. With only the radiative loss of a perfect absorber with that gap, a film's efficiency would be 2.8%.", "The remaining notes are on the crystal's structure and ground state.", "The crystal lies 13 meV per atom above another structure of this formula, one from the Materials Project in space group P2_1/c."]}, "run_times": {"this_property": ["HSE06 single point (20 atoms, 32 k-points, spin-polarised): 18 s on 16 vCPUs (AMD EPYC).", "r²SCAN+U single point with independent-particle optics (20 atoms, 200 k-points, 100-point k-mesh for the optics, 174 bands, k·p interpolation between the k-points, spin-polarised): 57 s on 16 vCPUs (AMD EPYC).", "r²SCAN+U single point with independent-particle optics (20 atoms, 200 k-points, 1 k-point for the optics, 67 empty bands, spin-polarised): 17 s on 16 vCPUs (AMD EPYC).", "Together these used 25 vCPU-minutes."]}}